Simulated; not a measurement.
{"formula": "Ca4NS", "space_group": "P2/m", "property": "one free layer's structure and bands, and the energy to peel it off the crystal", "method": {"name": "r²SCAN+rVV10", "program": "dft", "known_error": "In our tests its exfoliation energies lay within the wide scatter of measurements for three crystals and 35% under the one measurement for a fourth, and of gapless layers only graphene has been compared, whose work function it put 0.3 eV too low."}, "notes": ["The layer's values leave out spin–orbit coupling.", "The layer was relaxed with about 14 Å of vacuum between its images, keeping its symmetry, and wasn't tested for distortions or unstable vibrations. Its cell is converged to about 0.3% by its stress, with any steps made between relaxations in fixed cells.", "The space group and the ground state are the bulk crystal's, as are the sizes of the errors in the later notes, though their warnings about the method hold for the layer too."], "caution": "Some of these results are doubtful; see the notes after them.", "structure": {"free_layer": {"layer_group_in_its_standard_setting": "p2/m11", "cell": {"a": 3.738, "b": 6.771, "gamma": 90.0}, "columns": ["element", "x", "y", "height_Å"], "atoms": [["Ca", 0.0, 0.2835, -1.489], ["Ca", 0.5, 0.8611, -1.331], ["Ca", 0.5, 0.1389, 1.331], ["Ca", 0.0, 0.7165, 1.489], ["N", 0.0, 0.0, 0.0], ["S", 0.5, 0.5, 0.0]], "relaxed_in": "r²SCAN+rVV10"}, "bulk_crystal": {"cell": {"a": 6.394, "b": 3.743, "c": 6.718, "beta": 91.41}, "sites": [["Ca", "2m", 0.2313, 0, 0.2947], ["Ca", "2n", 0.2116, 0.5, 0.8629], ["N", "1a", 0, 0, 0], ["S", "1f", 0, 0.5, 0.5]], "relaxed_in": "r²SCAN+rVV10", "starting_structure": "a calculated one from the Alexandria database"}}, "values": {"exfoliation_energy_meV_per_Å2": 86.1, "exfoliation_energy_meV_per_atom": 361, "exfoliation_energy_from_a_better_stacking_meV_per_Å2": 89.1, "layer_band_gap_eV": 0.0, "layer_states_at_fermi_level_per_eV_per_atom": 0.78, "layer_work_function_eV": 3.7, "layer_magnetic_order": "none", "layer_thickness_between_outermost_nuclei_Å": 2.98, "layer_strain_when_freed_percent": {"least": -0.1, "greatest": 0.8}, "layer_spacing_in_the_crystal_Å": 6.39, "shortest_contact_between_layers_Å": 4.08}, "ground_state": {"method": "r²SCAN+rVV10", "program": "dft", "energy_above_hull_meV_per_atom": 88, "magnetic_order": "none"}, "notes_on_the_results": {"notes": ["By an estimate from runs of rigid layers, the crystal would gain 3.0 meV/Å² by sliding its layers to another stacking.", "The shortest contact between the crystal's layers is Ca–Ca, which may be partly a chemical bond, unlike those in the van der Waals crystals of our tests.", "The remaining notes are on the crystal's structure and ground state.", "No moments are counted, by the atomic spheres and the net moment, but the run that gives the ground state's energy is spin-polarised, which the real crystal may not be. Its spin density's absolute value adds up to 0.14 μB per atom. Other results here may be for a state without spin."]}, "run_times": {"this_property": ["r²SCAN+rVV10 single point, 8 runs (6 atoms, 1,485 k-points): 11 to 28 s each on 16 vCPUs, summing to 2.3 min.", "r²SCAN+rVV10 single point, 2 runs (6 atoms, cell with vacuum): 17 s (135 k-points) and 42 s (120 k-points) on 4 vCPUs (Intel Xeon).", "r²SCAN+rVV10 relaxation in a fixed cell, 4 runs (6 atoms, 135 k-points, cell with vacuum): from 8 s (3 steps) to 10 s (4 steps) on 16 vCPUs, summing to 36 s.", "r²SCAN+rVV10 single point with band energies (6 atoms, 120 k-points, bands at 176 k-points, cell with vacuum): 15 s on 16 vCPUs (Intel Xeon).", "Together these used 54 vCPU-minutes."]}}